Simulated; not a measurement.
{"formula": "MgTiN2", "space_group": "Pnma", "property": "dielectric response", "method": {"name": "r²SCAN perturbation theory, at 0 K", "program": "dft", "known_error": "In our tests against measurements, in r²SCAN, electronic permittivities over 5, in transition metals' compounds, were typically 16% too high (12 crystals), and static ones over 40 were from 6 to 130% too high, the largest worst (8, mostly measured at room temperature)."}, "notes": ["In our tests on crystals that have gaps under 1.5 eV and no Pb or Bi, the electronic permittivity was up to 40% off.", "The indices and the reflectance, at normal incidence, hold well below the gap and above the vibrations, and the polarisability is by Clausius and Mossotti's relation. A single permittivity is a mean over directions, and the single index and the reflectance follow from the mean electronic permittivity. The principal indices are listed lowest first, and the birefringence is their spread.", "Tensors have x along a and y in the plane of a and b, and a Born tensor is that of the atom at its site's listed position, with a row for each direction of the field. An element's sites are numbered in the structure's order.", "The listed frequencies are harmonic, at Γ and transverse, with each degenerate set given once. Stability away from Γ wasn't calculated."], "caution": "Some of these results are doubtful; see the notes after them.", "structure": {"cell": {"a": 6.073, "b": 4.258, "c": 7.077}, "sites": [["Mg", "4c", 0.0839, 0.25, 0.1198], ["Ti", "4c", 0.0772, 0.25, 0.6282], ["N", "4c", 0.4031, 0.25, 0.64], ["N", "4c", 0.4294, 0.25, 0.1117]], "relaxed_in": "r²SCAN", "starting_structure": "a calculated one from the Materials Project"}, "values": {"static_permittivity": 80.0, "electronic_permittivity": 7.53, "ionic_permittivity": 72.4, "refractive_index": 2.74, "principal_refractive_indices": [2.647, 2.652, 2.924], "birefringence": 0.277, "reflectance_below_the_gap": 0.217, "electronic_polarisability_Å3_per_formula_unit": 7.48, "static_permittivity_tensor": [[15.1, 0, 0], [0, 208, 0], [0, 0, 16.6]], "electronic_permittivity_tensor": [[7.01, 0, 0], [0, 8.55, 0], [0, 0, 7.03]], "born_charges_e": [{"site": "Mg", "mean": 1.91, "tensor": [[1.77, 0, 0.3], [0, 1.88, 0], [-0.14, 0, 2.07]]}, {"site": "Ti", "mean": 4.83, "tensor": [[4.39, 0, -0.84], [0, 5.89, 0], [0.84, 0, 4.2]]}, {"site": "N1", "mean": -3.31, "tensor": [[-4.31, 0, -1.17], [0, -2.62, 0], [-1.71, 0, -3.02]]}, {"site": "N2", "mean": -3.42, "tensor": [[-1.85, 0, 0.26], [0, -5.16, 0], [1.16, 0, -3.26]]}], "infrared_active_frequencies_cm-1": [118, 132, 186, 318, 362, 367, 381, 397, 449, 454, 540, 542, 561, 574, 582, 747, 753], "permittivity_that_each_adds": [64.8, 0.06, 0.39, 0.04, 0.05, 0.06, 1.7, 0.03, 0.68, 0.02, 0.86, 1.97, 0.04, 0.47, 1.19, 0.08, 0.0], "other_optical_frequencies_cm-1": [140, 178, 190, 193, 269, 289, 303, 315, 337, 338, 342, 350, 369, 393, 412, 436, 489, 496, 530, 540, 563, 564, 573, 615, 615, 645, 657, 756], "highest_polar_longitudinal_frequency_cm-1": 825}, "ground_state": {"method": "r²SCAN", "program": "dft", "energy_above_hull_meV_per_atom": 36, "magnetic_order": "none"}, "notes_on_the_results": {"notes": ["The least direct gap is only 0.93 eV in r²SCAN, whose gaps are usually too narrow, so the electronic permittivity and the figures that follow from it may be too large. In our tests r²SCAN's ε∞ was 7% above measurement in GaAs, but 29% in Cu₂O, whose band edge has d states.", "Of the 72.4 that the ions add to the mean permittivity, 64.8 comes from the vibration at 118 cm⁻¹ (kinetic energy 51% N and 45% Ti). The polar vibrations' mean frequency, weighted by what each adds and taken over inverse squares, is 125 cm⁻¹.", "The lowest optical vibration's kinetic energy is 51% N and 45% Ti, and the highest one's 89% N.", "The structure's symmetry forbids piezoelectricity.", "The remaining notes are on the crystal's structure and ground state.", "The crystal lies 36 meV per atom above another structure of this formula, one from the Materials Project in space group R-3m.", "At its size, the gap in r²SCAN is typically 20 to 40% too narrow, by our tests, and can be under half the real one."]}, "run_times": {"this_property": ["r²SCAN DFPT Γ-point phonons, permittivity and Born charges with their ground state (16 atoms, 120 k-points, 616-point k-mesh for the density and further k-points of its own for the field's response): 1.9 min on 16 vCPUs (AMD EPYC).", "r²SCAN DFPT Γ-point phonons with their ground state (16 atoms, 480 k-points): 80 s on 16 vCPUs (AMD EPYC).", "Together these used 51 vCPU-minutes."]}}